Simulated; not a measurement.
{"formula": "Th3Ge2", "space_group": "P4/mbm", "property": "Bader charges", "method": {"name": "r²SCAN, with Bader's analysis of the density", "program": "our DFT code", "known_error": "In our tests on over 100 crystals, our DFT code's and VASP's mean charges of an element differed by 0.01 e in the median, and by about 0.3 e at most, in perchlorates, where our DFT code's match a calculation with all the electrons."}, "notes": ["Sites are numbered by element in the order of the structure's list, and are given only where an element's atoms differ by 0.05 e or more.", "A Bader charge is not an oxidation state: in a salt it's usually smaller, and in an alloy it also counts how the atoms share the space.", "Our own script averages the atoms' charges, and gives any maximum of the density on a bond between two like atoms of a non-metal or metalloid to those atoms.", "Electrons between the atoms, as in an electride, count as an atom's unless the density has a maximum there.", "The values leave out spin–orbit coupling."], "values": {"mean_charges_e": {"Th": 1.02, "Ge": -1.53}, "charges_of_unlike_sites_e": {"Th1": 0.67, "Th2": 1.2}, "mean_basin_volumes_Å3": {"Th": 27.3, "Ge": 25.6}}, "structure": {"cell": {"a": 8, "c": 4.16}, "sites": [["Th", "2a", 0, 0, 0], ["Th", "4h", 0.1769, 0.6769, 0.5], ["Ge", "4g", 0.3789, 0.8789, 0]], "relaxed_in": "r²SCAN", "starting_structure": "a measured one from the Crystallography Open Database"}, "ground_state": {"method": "r²SCAN", "program": "our DFT code", "energy_above_hull_meV_per_atom": 0, "magnetic_order": "none"}, "run_times": {"this_property": ["Our DFT code, r²SCAN single point with Bader charges (10 atoms, 350 k-points): 34 s on 4 vCPUs (AMD EPYC)."]}}